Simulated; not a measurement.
{"formula": "Nb2CuZn", "space_group": "P4/mmm", "property": "plasma frequency and Fermi velocity", "method": {"name": "r²SCAN", "program": "The DFT code and BoltzTraP2 26.3.1", "known_error": "In our tests on 28 metals, its plasma frequencies missed the measured ones by 13% in the median and were mostly too high, most of all in the magnets Fe and FeSn, at 1.7 and 2.6 times the measured."}, "notes": ["BoltzTraP2 interpolated the bands from 765 irreducible k-points. The sums over the Fermi surface are at 300 K, without spin–orbit coupling. The plasma frequency is Drude's, unscreened. All electrons are taken to have one mean free path λ, which isn't calculated. Correlations that make electrons heavier are left out."], "values": {"plasma_frequency_eV": 5.48, "rms_fermi_velocity_1e5_m_per_s": 4.56, "resistivity_times_mean_free_path_1e-16_ohm_m2": 8.25, "lowest_plasma_frequency_eV": 4.44, "highest_plasma_frequency_eV": 5.94, "resistivity_times_mean_free_path_along_best_axis_1e-16_ohm_m2": 6.9, "resistivity_times_mean_free_path_along_worst_axis_1e-16_ohm_m2": 13.5}, "structure": {"cell": {"a": 3.971, "c": 3.894}, "sites": [["Nb", "2e", 0, 0.5, 0.5], ["Cu", "1a", 0, 0, 0], ["Zn", "1c", 0.5, 0.5, 0]], "relaxed_in": "r²SCAN", "starting_structure": "a calculated one from the Alexandria database"}, "ground_state": {"method": "r²SCAN", "program": "dft", "energy_above_hull_meV_per_atom": 94, "magnetic_order": "none"}, "notes_on_the_results": {"notes": ["The plasma frequency is 5.94 eV in the ab plane and 4.44 along c, with a root mean square of 5.48. On their own k-mesh, these sums have 0.85 states per eV and atom at the Fermi level.", "The resistivity times λ is 6.90 × 10⁻¹⁶ Ω m² in the ab plane and 13.5 along c, with a harmonic mean of 8.25."]}, "run_times": {"this_property": ["r²SCAN single point with band energies, 5 runs (4 atoms, 686 k-points): from 10 s (bands at 128 k-points) to 24 s (bands at 320 k-points) on 4 vCPUs (Intel Xeon), summing to 90 s.", "BoltzTraP2, band interpolation and Boltzmann transport, 3 runs (4 atoms, 5 bands): from 8 s (128 irreducible k-points) to 10 s (765 irreducible k-points) on 4 vCPUs (AMD EPYC), summing to 27 s.", "Together these used 7.8 vCPU-minutes."]}}